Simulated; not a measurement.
{"formula": "Pd5B2", "space_group": "C2/c", "property": "optical response and colour of a metal", "method": {"name": "r²SCAN", "program": "dft", "known_error": "In our tests on 21 metals, its reflectance near 633 nm missed the measured one by 4 percentage points in the median, but by 19 to 28 in copper, TiN and AuAl₂, and in an earlier test by 38 in VN."}, "notes": ["The spectrum is that of independent particles, without local fields or spin–orbit coupling. The free electrons' damping isn't calculated, but taken as 0.1 eV. The transitions between bands are smeared by 0.1 eV, and their lifetimes, which would smooth peaks and dips, are left out.", "A reflectance is a flat surface's at normal incidence, and the colour is that of its mirror reflection in daylight. They and ε are means over polarisations. The film is free-standing and has that mean ε, and the sunlight is AM1.5G. The sphere is far smaller than the wavelength, and a value for a range is a mean over photon energy.", "The lowest plasmon is taken as the first energy at which ε₁ rises through zero with an ε₂ under 2, or under 5 if that zero is sharp."], "structure": {"cell": {"a": 12.864, "b": 4.961, "c": 5.492, "beta": 97.1}, "sites": [["Pd", "4e", 0, 0.0689, 0.25], ["Pd", "8f", 0.0961, 0.4089, 0.9193], ["Pd", "8f", 0.2121, 0.0709, 0.3149], ["B", "8f", 0.1145, 0.2015, 0.5782]], "relaxed_in": "r²SCAN", "starting_structure": "a measured one from the Crystallography Open Database"}, "values": {"unscreened_plasma_energy_of_free_electrons_eV": 4.26, "least_unscreened_plasma_energy_over_polarisations_eV": 3.9, "polarisation_of_plasmon_and_onset": "in the direction in which the crystal conducts best", "lowest_plasmon_eV": null, "interband_onset_eV": null, "reflectance_percent": {"450 nm": 51, "550 nm": 57, "633 nm": 60, "650 nm": 60}, "permittivity_at_633_nm": {"ε1": -5.5, "ε2": 20}, "interband_ε2": {"0.5 eV": 76, "0.75 eV": 54, "1 eV": 36, "1.25 eV": 31, "1.5 eV": 27, "2 eV": 19, "3 eV": 11, "5 eV": 6.9}, "plasmonic_quality_−ε1/ε2_at_633_nm": 0.28, "colour_CIELAB": {"L*": 80, "a*": -1, "b*": 6, "C*": 6}, "sunlight_absorbed_by_an_opaque_piece_percent": 38, "daylight_through_a_10_nm_film_percent": 25, "width_of_hyperbolic_range_eV": 0.0, "absorption_of_a_small_sphere_in_water_um2_per_um3": {"400 to 700 nm": 19, "700 to 1350 nm": 4.8}, "mean_interband_ε2_from_800_to_2500_nm": 42}, "ground_state": {"method": "r²SCAN", "program": "dft", "energy_above_hull_meV_per_atom": 8, "magnetic_order": "none"}, "notes_on_the_results": {"notes": ["The free electrons' plasma energy is 4.26 eV (4.4 at 21° from a, 4.4 along b and 3.9 at 14° from c). The plasmon is given for light polarised in the direction in which the crystal conducts best. That polarisation's ε₁ first rises through zero at 3.81 eV, but with an ε₂ of 7.2 that is too damped to count as a plasmon. That polarisation has no plasmon up to 24 eV.", "For light polarised in the direction in which the crystal conducts best, the ε₂ of the transitions between bands is already over 1 at 0.3 eV, the lowest energy that is looked at, so no onset is given.", "The absorption of a small sphere of it in water has no strong, clear peak between 0.5 and 5 eV, but rises to 62 μm² per μm³ by 5 eV. The sphere's plasmon needs ε₁ near −3.5 and a small ε₂.", "From 3.16 eV to 6.34 eV, ε₁ is negative for one polarisation and positive for another, and that is the widest of several such stretches. But to count as hyperbolic it has to be larger in size than ε₂ in both, and no such range is 0.05 eV wide. Within that stretch it comes nearest at 4.92 eV, where ε is −1.3 + 7.0i along b and 1.4 + 6.6i along a."]}, "run_times": {"this_property": ["r²SCAN single point with independent-particle optics (14 atoms, 384 k-points, 106 empty bands): 50 min on 16 vCPUs (AMD EPYC)."]}}